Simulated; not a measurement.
{"formula": "Ca2FeN2", "space_group": "C2/m", "property": "phonon spectrum", "method": {"name": "harmonic phonons by finite displacements in r²SCAN", "program": "The DFT code for the forces and phonopy 4.13 for the interpolation, with our own scripts for the force constants and sums", "known_error": "In our tests of r²SCAN on magnetic insulators, mostly with a U, the highest optical frequency at Γ, without any longitudinal shift, was typically 1% from the measured one and at worst 35% (17 crystals), and the entropy, which lacks the spins' part, up to 22% too low (4)."}, "notes": ["The force constants are from frozen waves at 6 distinct wavevectors, on a superlattice that is at least 9 Å across.", "The LO–TO splitting is from Born charges and ε∞ found by perturbation theory with PBEsol+U, on the crystal as relaxed in PBEsol+U, with a U of 3.5 eV on Fe, so the longitudinal modes and the highest frequency are less sure than the rest.", "The optical frequencies at Γ are without the shift of the longitudinal modes.", "On a superlattice under 10 Å across the displacements may be off by 5% or more, since it has few of the long waves on which they rest.", "The sums over the modes are given whether or not the crystal survives to each temperature, and leave out anharmonicity, thermal expansion and the spins' part.", "An instability between the calculated wavevectors could be missed, as could a weak one to a uniform strain.", "The Debye temperature is that of a Debye spectrum with the same mean frequency, and can lie far from the usual one, which rests on the sound waves.", "The dispersion's lines are in the reciprocal axes of the conventional cell, and run from Γ up to the wave that doubles the primitive cell. A point with * is interpolated, which is least sure for the lowest branches, and can make a real mode imaginary. At ζ = 0 the longitudinal modes have their shift for that direction. On a superlattice under 10 Å across, a low mode with * can be off by half or more, as one was in our test of HfVGe.", "Wavevectors q are in the reciprocal axes of the conventional cell.", "The remaining notes are on the crystal's structure and ground state.", "r²SCAN can choose the wrong magnetic order, or give one to a crystal that really has none."], "caution": "The crystal's structure or ground state is in some doubt; see the notes after the results.", "structure": {"cell": {"a": 10.835, "b": 4.957, "c": 6.778, "beta": 121}, "sites": [["Ca", "4i", 0.0393, 0, 0.2653], ["Ca", "4i", 0.3222, 0, 0.907], ["Fe", "4i", 0.3706, 0, 0.376], ["N", "4i", 0.1876, 0, 0.1117], ["N", "4i", 0.4797, 0, 0.698]], "relaxed_in": "r²SCAN", "starting_structure": "a calculated one from the Materials Project"}, "values": {"has_imaginary_modes": false, "highest_frequency_cm-1": 681, "optical_frequencies_at_gamma_cm-1": [143, 159, 159, 180, 183, 186, 194, 214, 236, 237, 248, 252, 260, 283, 302, 304, 339, 350, 355, 421, 432, 450, 456, 577, 599, 603, 649], "highest_longitudinal_frequency_at_gamma_cm-1": 681, "frequencies_at_zone_boundary_cm-1": {"q = (1, 0, 1/2)": [67, 100, 115, 133, 150, 175, 176, 178, 185, 194, 209, 217, 222, 250, 270, 273, 274, 304, 304, 329, 354, 362, 394, 445, 448, 489, 586, 598, 616, 645], "q = (0, 0, 1/2)": [72, 80, 112, 121, 154, 158, 174, 195, 201, 205, 227, 227, 241, 241, 243, 252, 278, 302, 315, 341, 341, 364, 424, 428, 449, 463, 584, 616, 656, 674], "q = (1/2, 1/2, 1/2)": [89, 122, 151, 157, 164, 171, 177, 188, 193, 197, 201, 226, 229, 250, 260, 272, 278, 305, 347, 368, 379, 384, 427, 439, 444, 466, 573, 618, 629, 633], "q = (1/2, 1/2, 0)": [116, 126, 137, 149, 159, 173, 182, 185, 186, 200, 202, 226, 231, 256, 257, 264, 284, 302, 328, 357, 387, 390, 423, 448, 453, 455, 597, 609, 619, 635], "q = (1, 0, 0)": [120, 125, 127, 142, 144, 162, 163, 176, 177, 191, 200, 202, 229, 243, 244, 277, 282, 303, 310, 333, 337, 375, 414, 439, 454, 460, 564, 613, 619, 681]}, "dispersion_cm-1": {"(ζ, 0, 0)": {"ζ = 0": [0, 0, 0, 143, 159, 174, 180, 183, 194, 198, 214, 237, 242, 248, 252, 270, 283, 302, 304, 339, 350, 355, 432, 433, 456, 457, 599, 603, 649, 655], "ζ = 1/2*": [56, 74, 114, 147, 152, 167, 179, 180, 186, 192, 208, 213, 221, 247, 260, 268, 283, 304, 313, 333, 343, 369, 413, 441, 449, 466, 582, 610, 633, 669], "ζ = 1": [120, 125, 127, 142, 144, 162, 163, 176, 177, 191, 200, 202, 229, 243, 244, 277, 282, 303, 310, 333, 337, 375, 414, 439, 454, 460, 564, 613, 619, 681]}, "(0, ζ, 0)": {"ζ = 0": [0, 0, 0, 143, 159, 159, 180, 183, 186, 214, 218, 236, 237, 248, 252, 260, 283, 302, 304, 350, 351, 421, 432, 435, 450, 456, 577, 599, 603, 649], "ζ = 1/2*": [101, 109, 158, 165, 166, 175, 176, 177, 178, 194, 203, 220, 238, 251, 262, 278, 279, 305, 318, 367, 367, 409, 428, 443, 450, 460, 578, 601, 632, 639], "ζ = 1": [120, 125, 127, 142, 144, 162, 163, 176, 177, 191, 200, 202, 229, 243, 244, 277, 282, 303, 310, 333, 337, 375, 414, 439, 454, 460, 564, 613, 619, 681]}, "(0, 0, ζ)": {"ζ = 0": [0, 0, 0, 143, 159, 159, 180, 183, 194, 199, 214, 237, 240, 248, 252, 283, 289, 302, 304, 339, 350, 355, 425, 432, 456, 456, 591, 603, 649, 681], "ζ = 1/4*": [43, 44, 98, 139, 143, 157, 163, 191, 199, 205, 224, 239, 240, 242, 252, 263, 282, 303, 311, 340, 345, 360, 425, 430, 450, 461, 584, 612, 653, 677], "ζ = 1/2": [72, 80, 112, 121, 154, 158, 174, 195, 201, 205, 227, 227, 241, 241, 243, 252, 278, 302, 315, 341, 341, 364, 424, 428, 449, 463, 584, 616, 656, 674]}}, "density_of_states": {"bin_width_cm-1": 40, "percent_of_modes": [0, 2, 4, 9, 17, 10, 12, 7, 6, 6, 5, 8, 0, 0, 3, 7, 3, 0]}, "mean_frequency_cm-1": 307, "mean_frequency_by_element_cm-1": {"Ca": 215, "Fe": 237, "N": 434}, "debye_temperature_of_the_mean_frequency_K": 589, "widest_gap_cm-1": 75, "branch_groups": [{"branches": 17, "range_cm-1": [0, 289], "kinetic_energy_percent": {"Ca": 65, "Fe": 26}}, {"branches": 9, "range_cm-1": [300, 489], "kinetic_energy_percent": {"N": 79, "Fe": 11}}, {"branches": 4, "range_cm-1": [564, 681], "kinetic_energy_percent": {"N": 87, "Fe": 13}}], "zero_point_energy_meV_per_atom": 57.1, "vibrational_free_energy_meV_per_atom": {"50 K": 57, "100 K": 56, "200 K": 46, "298 K": 28, "600 K": -65, "1000 K": -244}, "vibrational_entropy_J_per_K_mol_atoms": {"50 K": 0.9, "100 K": 4.7, "200 K": 13.7, "298 K": 21.2, "600 K": 36.7, "1000 K": 49.0}, "isochoric_heat_capacity_J_per_K_mol_atoms": {"50 K": 2.6, "100 K": 8.9, "200 K": 16.9, "298 K": 20.4, "600 K": 23.6, "1000 K": 24.4}, "isochoric_specific_heat_at_298_K_J_per_g_K": 0.622, "mean_on_site_force_constant_N_per_m": {"Ca": 121, "Fe": 253, "N": 173}, "rms_displacement_along_one_axis_at_298_K_Å": {"Ca": 0.082, "Fe": 0.076, "N": 0.084}, "rms_displacement_along_one_axis_at_0_K_Å": {"Ca": 0.047, "Fe": 0.041, "N": 0.058}, "rms_displacement_by_axis_at_298_K_Å": {"Ca": {"a": 0.084, "b": 0.078, "c": 0.084}, "Fe": {"a": 0.077, "b": 0.08, "c": 0.08}, "N": {"a": 0.084, "b": 0.089, "c": 0.084}}}, "ground_state": {"method": "r²SCAN", "program": "dft", "energy_above_hull_meV_per_atom": 0, "magnetic_order": "antiferromagnetic"}, "notes_on_the_results": {"notes": ["The zone's boundary is listed only where a wave doubles the cell. The softest mode there has 51% of its kinetic energy on Ca, 35% on Fe and 14% on N. Ca moves furthest.", "The forces are those of its calculated antiferromagnetic order at 0 K.", "The remaining notes are on the crystal's structure and ground state.", "Without a U, the gap in r²SCAN of a compound with moments on an open d shell can be several times too narrow."]}, "run_times": {"this_property": ["r²SCAN single point, 83 runs (spin-polarised): from 31 s (20 atoms, 180 k-points) to 3.6 min (40 atoms, 90 k-points) on 16 vCPUs (AMD EPYC), summing to 3.1 h.", "PBEsol+U single point, 4 runs (20 atoms, spin-polarised): from 9 s (25 k-points, light settings) to 13 s (36 k-points) on 4 vCPUs (AMD EPYC), summing to 43 s.", "PBEsol+U single point, 2 runs (20 atoms, spin-polarised): 14 s (128 k-points) and 19 s (192 k-points) on 16 vCPUs.", "PBEsol+U search for the lowest filling of the orbitals, 2 runs (20 atoms, 15 k-points, spin-polarised, light settings): 8 to 10 s each on 4 vCPUs (AMD EPYC).", "PBEsol+U relaxation (20 atoms, 72 k-points, spin-polarised, 5 steps): 10 s on 16 vCPUs (AMD EPYC).", "PBEsol+U single point with band energies, 2 runs (20 atoms, 128 k-points, spin-polarised): 12 s (bands at 14 k-points) and 29 s (bands at 112 k-points) on 16 vCPUs (AMD EPYC).", "PBEsol+U DFPT permittivity and Born charges with their ground state (20 atoms, 100 k-points, 960-point k-mesh for the field's response in a reduced basis, spin-polarised): 29 min on 32 vCPUs (Intel Xeon).", "phonopy, phonon spectrum and thermal properties from given force constants (10 atoms): 6 s on 4 vCPUs (Intel Xeon).", "phonopy, phonon density of states from given force constants (10 atoms): 4 s on 4 vCPUs (Intel Xeon).", "phonopy, phonon dispersion from given force constants (10 atoms): 2 s on 4 vCPUs (Intel Xeon).", "Together these used 65 vCPU-hours."]}}